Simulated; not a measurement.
{"material": "amorphous B₆₈Ge₁₆Si₁₆ oxide", "nominal_atomic_percent": {"B": 25.56, "Ge": 6.02, "O": 62.41, "Si": 6.02}, "how_its_cells_were_made": "The learned potential PET-MAD-S 1.6 cooled 6 melts of about 100 atoms (starting temperature 3100 to 4000 K) at 85 to 110 K/ps, with its pressure corrected to DFT's, to 45% of their starting temperature, and then to 300 K in a few ps. VASP, in r²SCAN+rVV10 without spin, then relaxed each glass's atoms and volume at 0 K. Springs kept the hot anions from pairing. So fast a quench leaves more disorder than a real glass has, and the composition may really crystallise or unmix.", "cell": "Number 6 of 6. One cell's values scatter about the glass's.", "atoms_in_the_cell": {"B": 26, "Ge": 6, "O": 63, "Si": 6}, "structure": {"method": "A learned potential's quench, last relaxed in r²SCAN+rVV10 by our DFT code.", "cubic_cell_side_angstrom": 11.296, "positions_angstrom": {"B": [[1.0, 10.07, 6.78], [10.62, 4.14, 1.88], [4.25, 7.14, 6.68], [0.69, 7.97, 4.2], [3.6, 4.26, 10.7], [7.19, 6.16, 4.96], [0.21, 7.7, 6.47], [2.4, 7.01, 2.67], [6.65, 10.89, 5.81], [4.86, 5.28, 5.05], [7.12, 5.14, 10.37], [7.4, 8.6, 5.35], [9.63, 1.88, 9.4], [7.86, 4.81, 8.05], [9.56, 8.01, 10.05], [5.48, 1.1, 2.84], [3.21, 11.04, 0.93], [8.38, 0.05, 8.56], [4.79, 10.06, 10.36], [8.19, 1.41, 4.95], [3.16, 9.22, 5.74], [5.97, 10.53, 8.17], [7.27, 0.83, 1.38], [10.66, 0.36, 7.89], [10.57, 9.8, 3.36], [10.54, 0.8, 4.14]], "Ge": [[10.96, 6.41, 0.31], [9.02, 7.45, 7.45], [8.82, 4.09, 5.56], [6.5, 9.4, 1.16], [4.82, 6.3, 9.41], [8.62, 3.21, 0.32]], "O": [[11.16, 10.98, 3.67], [7.9, 6.15, 7.74], [11.24, 1.95, 4.1], [4.27, 4.3, 4.33], [7.53, 1.92, 0.63], [10.73, 1.5, 8.66], [6.23, 5.21, 5.14], [2.65, 0.99, 1.09], [4.73, 0.3, 3.66], [10.83, 8.7, 4.13], [10.55, 6.83, 6.91], [3.15, 7.31, 1.56], [4.91, 10.3, 9.01], [1.5, 7.95, 3.11], [6.87, 7.47, 4.78], [3.77, 3.02, 11.19], [7.33, 10.91, 0.78], [8.49, 5.7, 4.93], [7.25, 10.61, 8.64], [2.72, 3.33, 2.37], [10.55, 3.99, 5.64], [0.34, 8.9, 7.12], [9.93, 6.68, 10.21], [3.76, 9.28, 4.51], [8.45, 1.2, 9.3], [5.55, 9.31, 2.59], [9.73, 2.91, 10.29], [5.63, 9.16, 10.97], [0.99, 7.37, 5.38], [1.73, 3.76, 4.77], [9.72, 9.74, 2.3], [8.28, 3.84, 7.2], [0.49, 11.26, 7.22], [2.85, 5.15, 0.12], [8.17, 2.75, 4.66], [7.73, 4.72, 0.22], [6.96, 9.84, 4.98], [3.59, 8.33, 6.69], [6.29, 6.24, 10.37], [2.13, 10.07, 6.02], [9.27, 0.63, 4.65], [5.74, 10.65, 6.83], [3.65, 7.34, 10.2], [4.13, 6.29, 5.61], [6.83, 0.89, 2.7], [9.57, 3.28, 1.79], [3.2, 10.2, 2.01], [4.22, 4.64, 9.53], [1.16, 7.15, 11.15], [10.17, 7.18, 1.67], [9.07, 8.43, 8.88], [2.45, 5.8, 3.25], [3.8, 10.74, 11.03], [11.09, 4.74, 0.73], [7.34, 4.4, 9.23], [7.14, 0.86, 5.63], [9.67, 8.92, 11.08], [11.2, 4.38, 3.07], [4.92, 1.99, 1.98], [8.36, 8.57, 6.32], [7.73, 8.2, 1.41], [9.47, 10.96, 7.8], [5.01, 6.75, 7.76]], "Si": [[3.47, 2.35, 1.34], [0.18, 3.5, 4.42], [2.72, 6.76, 0.1], [4.28, 10.09, 3.23], [2.79, 4.3, 3.67], [9.31, 8.52, 1.32]]}}, "density": {"method": "The volume that VASP's r²SCAN+rVV10 gave after the learned potential's quench.", "known_error": "It was 4% from the measured density (root mean square) in 45 oxide glasses and dense films.", "g_per_cm3": 2.18}, "thermal_conductivity": {"method": "Calculated by the harmonic theory of Allen and Feldman, in r²SCAN+rVV10 without spin, by our plane-wave PAW DFT code. That relaxed the cell's atoms again at its volume, to 0.003 eV/Å, and found its force constants by perturbation theory, at 500 eV and Γ. They were interpolated to 4×4×4 wavevectors, with the long-ranged forces of the Born charges. A mode's diffusivity sums its couplings to the others by the heat flux, and we gave that sum's delta function a Gaussian's standard deviation of 1.9 meV, which is four spacings of the lower half of the modes. The modes have Bose–Einstein statistics, and the structure is frozen at every temperature. Anharmonicity, the long free paths of sound waves, any electrons' heat and a film's interfaces are left out.", "known_error": "It usually reads low, and it failed its check on films. For about 55 bulk oxide glasses at room temperature, it gave a median 0.8 of the measured value, and 0.65 to 1.1 for eight in ten. About a quarter of those were measured as diffusivities, which we multiplied by our own heat capacities. For 19 oxide and nitride films the median was 0.8 too, but that range was 0.5 to 1.6, and it predicted the changes between one laboratory's films no better than assuming none. In–Zn and In–Ga–Zn oxides read 0.45 to 0.75, and no oxide of Hf or Zr could be checked. Other temperatures are nearly unchecked, and the cold values can be much lower still, as Si₃N₄'s was at 100 K.", "at_300_k_w_per_m_k": 0.467, "along_x_y_and_z_at_300_k_w_per_m_k": [0.458, 0.481, 0.464], "by_temperature_w_per_m_k": {"100 K": 0.272, "150 K": 0.341, "200 K": 0.392, "250 K": 0.432, "300 K": 0.467, "400 K": 0.527, "500 K": 0.574, "600 K": 0.61}}, "dielectric_response": {"method": "Perturbation theory in r²SCAN+rVV10 by our DFT code, on a shifted 2×2×2 mesh, with the ions' part from the harmonic modes at Γ. One soft mode can dominate that part in a cell.", "known_error": "These weren't themselves checked against measurements. In 356 oxide cells both constants were a median 2% above those of a method in VASP, whose static constant erred by about 25% against measured oxides. That one was 1.6 to 1.8 times too high for five of nine films with much La or Zr, and only 0.4 to 0.6 of the four highest measured constants, those of Nb₂O₅, SrTa₂O₆, LaLuO₃ and a bismuth borate.", "electronic_dielectric_constant": 2.15, "static_dielectric_constant": 3.57, "mean_born_charges_e": {"B": 2.21, "Ge": 3.16, "O": -1.52, "Si": 3.22}}, "run_times": ["r²SCAN+rVV10 relaxation, perturbation theory with a field and Allen–Feldman sums in our DFT code (101 atoms): 470 s on 16 vCPUs (AMD EPYC)."]}